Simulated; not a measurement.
{"formula": "SrCN2", "space_group": "R-3m", "property": "relaxed structure and ground state", "method": {"name": "r²SCAN", "program": "VASP 6.6.1", "in_general": "The crystal is relaxed with density functional theory in VASP, a plane-wave PAW code, using r²SCAN, a meta-GGA functional, with spin. DFT starts from a learned potential's guess (PET-MAD or PET-OMat) where that lies near the starting structure, and from the starting structure too where the guess goes far. A few collinear magnetic orders are tried wherever a moment survives, and the relaxation keeps the starting symmetry unless such an order lowers it. All this is at 0 K, for perfectly ordered crystals, without zero-point energy, spin–orbit coupling, a Hubbard U or long-range dispersion forces. VASP gives the energies, forces and stresses, and our own optimiser moves the atoms and the cell, with the stress corrected for the finite cutoff."}, "values": {"volume_Å3_per_atom": 17.19, "density_g_per_cm3": 3.08, "formation_energy_eV_per_atom": -0.984, "cohesive_energy_eV_per_atom": 5.72, "band_gap_eV": 3.55, "least_direct_gap_eV": 4.5, "magnetic_order": "none"}, "structure": {"cell": {"a": 3.973, "c": 15.086}, "sites": [["Sr", "3a", 0, 0, 0], ["C", "3b", 0, 0, 0.5], ["N", "6c", 0, 0, 0.4185]], "relaxed_in": "r²SCAN", "starting_structure": "a measured one from the Crystallography Open Database", "before_relaxation": {"space_group": "R-3m", "cell": {"a": 3.973, "c": 15.028}, "sites": [["Sr", "3a", 0, 0, 0], ["C", "3b", 0, 0, 0.5], ["N", "6c", 0, 0, 0.418]]}}, "measured": ["Measured at an unlisted temperature: a = 3.973 Å and c = 15.028 Å (Liao and Dronskowski, Acta Crystallographica E, 2004; COD 2204347). The relaxed volume is 0.4% larger. In the measured cell, the relaxed fractional coordinates put every atom within 0.01 Å of its measured place."], "notes_on_the_results": {"notes": ["Relaxed SrCN₂: space group R-3m, 4 atoms in the primitive cell, 17.19 Å³ per atom, 3.08 g/cm³", "Neighbours: Sr has 6 N at 2.63 Å [SrN₆ octahedron, angles 82 to 98°]. C has 2 N at 1.23 Å (180° apart). N has 1 C at 1.23 Å and 3 Sr at 2.63 Å. The shortest Sr–Sr distance is 3.97 Å.", "Formation energy: −0.984 eV per atom, from fcc Sr (space group Fm-3m, ferromagnetic in r²SCAN, unlike the real metal; the moments lower it by about 8 meV per atom), graphite (space group P6_3/mmc) and N₂ molecules.", "Magnetism: no moments survive from a start with parallel spins.", "Band gap (r²SCAN): 3.55 eV, indirect, from the zone-boundary point k = (0, 0, 1.5) to Γ. The least direct gap is 4.50 eV, at a point near k = (0.02, 0, 0.67). Here k is in the reciprocal axes of the conventional cell."]}, "run_times": {"this_calculation": ["VASP, r²SCAN single point, 2 runs (4 atoms): 34 s (320 k-points) and 35 s (108 k-points, spin-polarised, light settings) on 4 vCPUs (AMD EPYC).", "The learned potential PET-OMat, finite-difference Hessian to precondition DFT's relaxation (4 atoms): 8 s on 4 vCPUs (Intel Xeon).", "VASP, r²SCAN relaxation (4 atoms, 108 k-points, 3 steps): 51 s on 4 vCPUs (AMD EPYC).", "VASP, r²SCAN single point with band energies, 2 runs (4 atoms, 196 k-points): 35 s (bands at 15 k-points) and 74 s (bands at 127 k-points) on 4 vCPUs (AMD EPYC).", "Together these used 16 vCPU-minutes."]}}